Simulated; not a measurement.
{"formula": "HoPtAl", "space_group": "Pnma", "property": "orbital make-up of the electronic states", "method": {"name": "r²SCAN, with Löwdin's projections of the states", "program": "our DFT code", "known_error": "In our tests on 61 crystals, our DFT code and VASP agreed within 0.05 eV on a centre and 1 point on a share nine times in ten, but another choice of orbitals often changes a share by 10 to 60% of itself, and typically moves a centre by 0.1 eV, or by 0.3 for an early metal's d and 0.7 for a metal's p."}, "notes": ["Our DFT code projects the states on free atoms' orbitals, made orthogonal by Löwdin's method, and our own script averages over energy, so counts and shares are approximate.", "A shell's centre is the mean energy of the middle 80% of its filled states, over all its element's atoms, and its marks are the means around their 10% and 90% points. Its count includes its share of the bonds, so a formally empty shell has one too.", "Energies are from the Fermi level, and states are counted down to −12 eV, or −17 for Ho 5d and Al 3p. A shell may have gaps between its marks, so its centre is a mean and needn't be a level. Weight in a distant band can pull a mark far out, and the centre too.", "Densities of states are of both spins, and are converged to about 5%, except beside narrow peaks and in dips. Those at the Fermi level are averaged over about 0.1 eV, so beside a steep edge they take in its tail.", "The rest of the states lies in shells that aren't named, such as most elements' outer s, or in no orbital, as between the atoms. Most metals' empty p shells aren't projected on, so their neighbours' counts and shares take in part of that weight.", "The d shell of Ho is wide enough to take in part of the neighbours' states, so its weight in the filled states and at the Fermi level can be too high.", "These states are calculated without spin–orbit coupling, which would split Pt 5d.", "The remaining notes are on the crystal's structure and ground state.", "Ho is calculated as trivalent, with its 4f electrons held in the core, so their moment and levels are left out. Its PAW file is pslibrary's, regenerated with an added f projector that was set by agreement with VASP.", "The ground state's values with spin–orbit coupling are our DFT code's without it, plus the changes that VASP finds in r²SCAN, since our DFT code can't add it with our PAW files that hold 4f electrons in the core."], "caution": "The crystal's structure or ground state is in some doubt; see the notes after the results.", "values": {"filled_shells": {"Ho 5d": {"electrons_per_atom": 2.1, "centre_eV": -2.95, "lower_mark_eV": -6.1, "upper_mark_eV": -0.5}, "Pt 5d": {"electrons_per_atom": 9.0, "centre_eV": -4.07, "lower_mark_eV": -5.2, "upper_mark_eV": -2.9}, "Al 3p": {"electrons_per_atom": 2.3, "centre_eV": -3.23, "lower_mark_eV": -6.4, "upper_mark_eV": -0.6}}, "states_at_the_fermi_level_per_eV_per_atom": 0.42, "mean_states_per_eV_per_atom_in_ranges_from_the_fermi_level": {"−1.5 to 0 eV": 0.47, "−0.3 to 0 eV": 0.37, "0 to 0.3 eV": 0.53, "0 to 1.5 eV": 0.45}, "shares_at_the_fermi_level_percent": {"Ho 5d": 41, "Al 3p": 31, "Pt 5d": 11, "the rest": 16}, "states_at_the_fermi_level_per_eV_per_atom_of_its_element": {"Ho 5d": 0.52, "Pt 5d": 0.15, "Al 3p": 0.4}}, "structure": {"cell": {"a": 6.84, "b": 4.39, "c": 7.7}, "sites": [["Ho", "4c", 0.0294, 0.25, 0.181], ["Pt", "4c", 0.2714, 0.25, 0.8828], ["Al", "4c", 0.144, 0.25, 0.5634]], "relaxed_in": "r²SCAN", "starting_structure": "a calculated one from the Materials Project"}, "ground_state": {"method": "r²SCAN", "program": "our DFT code", "energy_above_hull_meV_per_atom": 0, "magnetic_order_without_4f_moments": "none"}, "notes_on_the_results": {"notes": ["Within 1.5 eV of the Fermi level the density of states, per eV and atom and averaged over about 0.1 eV, is highest (0.73) at −0.95 eV. It stays above half of that from −1.43 to −0.48 eV. Within 1.5 eV of the Fermi level it is lowest (0.28) at +1.35 eV.", "The remaining notes are on the crystal's structure and ground state.", "Learned potentials relaxed some other structures of this formula and put them higher, and DFT didn't calculate them, so one may still be lower."]}, "run_times": {"this_property": ["Our DFT code, r²SCAN single point with density of states (12 atoms, 200 k-points, 1,350-point k-mesh for the density of states): 31 s on 16 vCPUs (AMD EPYC)."]}}